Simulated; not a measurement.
{"formula": "YCoZn", "space_group": "C2/m", "property": "Bader charges", "method": {"name": "r²SCAN, with Bader's analysis of the density", "program": "our DFT code", "known_error": "In our tests on over 100 crystals, our DFT code's and VASP's mean charges of an element differed by 0.01 e in the median, and by about 0.3 e at most, in perchlorates, where our DFT code's match a calculation with all the electrons."}, "notes": ["A Bader charge is not an oxidation state: in a salt it's usually smaller, and in an alloy it also counts how the atoms share the space.", "Our own script averages the atoms' charges, and gives any maximum of the density on a bond between two like atoms of a non-metal or metalloid to those atoms.", "Electrons between the atoms, as in an electride, count as an atom's unless the density has a maximum there.", "The remaining notes are on the crystal's structure and ground state.", "r²SCAN puts the magnetic metals Cr, Fe and Co too low in energy beside many of their compounds, so one that has been made can seem unstable, most of all where that element is among its competing phases.", "r²SCAN can give a metal moments that are too large, or that the real one lacks, and can choose the wrong order."], "caution": "The crystal's structure or ground state is in some doubt; see the notes after the results.", "values": {"mean_charges_e": {"Y": 1.59, "Co": -0.93, "Zn": -0.66}, "mean_basin_volumes_Å3": {"Y": 15.9, "Co": 19.2, "Zn": 18.9}}, "structure": {"cell": {"a": 9.936, "b": 4.311, "c": 6.924, "beta": 133.22}, "sites": [["Y", "4i", 0.054, 0, 0.3046], ["Co", "4i", 0.3522, 0, 0.2929], ["Zn", "4i", 0.3265, 0, 0.8961]], "relaxed_in": "r²SCAN", "starting_structure": "a calculated one from the Alexandria database"}, "ground_state": {"method": "r²SCAN", "program": "our DFT code", "energy_above_hull_meV_per_atom": 86, "magnetic_order": "ferromagnetic", "kind_of_order_is_decided_in_this_method": false}, "notes_on_the_results": {"notes": ["The remaining notes are on the crystal's structure and ground state.", "The magnetic order is undecided, since the lowest states are too close to rank with confidence."]}, "run_times": {"this_property": ["Our DFT code, r²SCAN single point with Bader charges (6 atoms, 864 k-points, spin-polarised): 53 s on 16 vCPUs (AMD EPYC)."]}}